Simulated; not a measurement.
{"formula": "Ba3ZrSn2O9", "space_group": "P-3m1", "property": "infrared spectrum", "method": {"name": "r²SCAN, from the harmonic vibrations at Γ and the Born charges", "program": "dft", "known_error": "In our tests of r²SCAN on 200 measured infrared and Raman lines of 41 crystals, half of the frequencies were within 1.6% and nine in ten within 7%, soft ones worst, but no intensity was compared with a measurement."}, "notes": ["By symmetry, the optical modes are 4A1g + 5Eg, seen in Raman spectra alone; 7A2u + 9Eu, seen in infrared spectra alone; and 2A1u + A2g, seen in neither.", "Only a few kinds of bond are examined in naming a mode's motion, so it may also stretch others.", "The lines are at their harmonic, transverse frequencies. Stability away from Γ wasn't calculated. Intensities are areas, averaged over directions and for a mole of the formula as it's written. A relative one has the largest as 100, and is null where symmetry forbids the line. Brackets give the direction of the field that is absorbed. Only the main shares of the kinetic energy are given.", "The values leave out spin–orbit coupling.", "The remaining notes are on the crystal's structure and ground state.", "The gap in r²SCAN is typically 20 to 30% too narrow, by our tests."], "structure": {"cell": {"a": 5.875, "c": 7.197}, "sites": [["Ba", "1a", 0, 0, 0], ["Ba", "2d", "1/3", "2/3", 0.3302], ["Zr", "1b", 0, 0, 0.5], ["Sn", "2d", "1/3", "2/3", 0.8339], ["O", "3e", 0.5, 0, 0], ["O", "6i", 0.1677, 0.8323, 0.6683]], "relaxed_in": "r²SCAN", "starting_structure": "a calculated one from the Alexandria database"}, "values": {"infrared_active_lines": 16, "strongest_line_cm-1": 253, "its_intensity_km_per_mol": 5056, "total_intensity_km_per_mol": 14334, "highest_polar_longitudinal_frequency_cm-1": 739, "lines": [{"frequency_cm-1": 99, "symmetry": "A2u (∥ c)", "relative_intensity": 0, "raman_active": false, "kinetic_energy": "Ba 94%"}, {"frequency_cm-1": 101, "symmetry": "A1g", "relative_intensity": null, "raman_active": true, "kinetic_energy": "Ba 94%"}, {"frequency_cm-1": 102, "symmetry": "Eu (⊥ c)", "relative_intensity": 0, "raman_active": false, "kinetic_energy": "Ba 96%"}, {"frequency_cm-1": 104, "symmetry": "Eg", "relative_intensity": null, "raman_active": true, "kinetic_energy": "Ba 95%"}, {"frequency_cm-1": 126, "symmetry": "Eu (⊥ c)", "relative_intensity": 18, "raman_active": false, "kinetic_energy": "Ba 53%, Sn 21%, O 20%"}, {"frequency_cm-1": 126, "symmetry": "A2u (∥ c)", "relative_intensity": 9, "raman_active": false, "kinetic_energy": "Ba 53%, Sn 22%, O 19%"}, {"frequency_cm-1": 133, "symmetry": "A1u", "relative_intensity": null, "raman_active": false, "kinetic_energy": "O 100%"}, {"frequency_cm-1": 145, "symmetry": "Eu (⊥ c)", "relative_intensity": 0, "raman_active": false, "kinetic_energy": "O 90%"}, {"frequency_cm-1": 154, "symmetry": "A2g", "relative_intensity": null, "raman_active": false, "kinetic_energy": "O 100%"}, {"frequency_cm-1": 157, "symmetry": "Eg", "relative_intensity": null, "raman_active": true, "kinetic_energy": "O 79%, Sn 18%"}, {"frequency_cm-1": 236, "symmetry": "A1u", "relative_intensity": null, "raman_active": false, "kinetic_energy": "O 100%"}, {"frequency_cm-1": 238, "symmetry": "Eu (⊥ c)", "relative_intensity": 0, "raman_active": false, "kinetic_energy": "O 100%"}, {"frequency_cm-1": 243, "symmetry": "A1g", "relative_intensity": null, "raman_active": true, "kinetic_energy": "Sn 87%"}, {"frequency_cm-1": 253, "symmetry": "Eu (⊥ c)", "relative_intensity": 100, "raman_active": false, "kinetic_energy": "O 67%, Sn 17%, Zr 16%"}, {"frequency_cm-1": 254, "symmetry": "A2u (∥ c)", "relative_intensity": 45, "raman_active": false, "kinetic_energy": "O 61%, Zr 30%"}, {"frequency_cm-1": 263, "symmetry": "Eg", "relative_intensity": null, "raman_active": true, "kinetic_energy": "Sn 75%, O 24%"}, {"frequency_cm-1": 264, "symmetry": "A2u (∥ c)", "relative_intensity": 5, "raman_active": false, "kinetic_energy": "Zr 39%, Sn 37%, O 20%"}, {"frequency_cm-1": 271, "symmetry": "Eu (⊥ c)", "relative_intensity": 0, "raman_active": false, "kinetic_energy": "Zr 55%, Sn 29%"}, {"frequency_cm-1": 337, "symmetry": "Eu (⊥ c)", "relative_intensity": 1, "raman_active": false, "kinetic_energy": "O 96%"}, {"frequency_cm-1": 355, "symmetry": "Eg", "relative_intensity": null, "raman_active": true, "kinetic_energy": "O 97%"}, {"frequency_cm-1": 384, "symmetry": "A2u (∥ c)", "relative_intensity": 0, "raman_active": false, "kinetic_energy": "O 90%"}, {"frequency_cm-1": 401, "symmetry": "A1g", "relative_intensity": null, "raman_active": true, "kinetic_energy": "O 94%"}, {"frequency_cm-1": 482, "symmetry": "Eu (⊥ c)", "relative_intensity": 6, "raman_active": false, "kinetic_energy": "O 100%", "motion": "stretches Sn–O"}, {"frequency_cm-1": 569, "symmetry": "Eg", "relative_intensity": null, "raman_active": true, "kinetic_energy": "O 99%", "motion": "stretches Sn–O and Zr–O"}, {"frequency_cm-1": 587, "symmetry": "A2u (∥ c)", "relative_intensity": 34, "raman_active": false, "kinetic_energy": "O 96%", "motion": "stretches Sn–O"}, {"frequency_cm-1": 591, "symmetry": "Eu (⊥ c)", "relative_intensity": 62, "raman_active": false, "kinetic_energy": "O 96%", "motion": "stretches Sn–O"}, {"frequency_cm-1": 738, "symmetry": "A2u (∥ c)", "relative_intensity": 0, "raman_active": false, "kinetic_energy": "O 98%", "motion": "stretches Sn–O"}, {"frequency_cm-1": 775, "symmetry": "A1g", "relative_intensity": null, "raman_active": true, "kinetic_energy": "O 98%", "motion": "stretches Sn–O and Zr–O"}]}, "ground_state": {"method": "r²SCAN", "program": "dft", "energy_above_hull_meV_per_atom": 0, "magnetic_order": "none"}, "notes_on_the_results": {"notes": ["The Born charges, as means over directions and each element's atoms, are 2.74 for Ba, 5.61 for Zr, 4.57 for Sn and −2.55 for O. A line's dipole needn't follow from the mean Born charges, since their principal values run from −3.90 to −1.97 for O."]}, "run_times": {"this_property": ["r²SCAN DFPT Γ-point phonons, permittivity and Born charges with their ground state (15 atoms, 4×4×4 k-mesh, further k-points of its own for the field's response): 29 s on 16 vCPUs (AMD EPYC)."]}}